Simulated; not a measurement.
{"formula": "ScSiTe3", "space_group": "P-31m", "property": "point defect", "of": {"defect": "Te vacancy"}, "method": {"name": "DD-RSH-CAM supercell at one k-point, with the atoms held where r²SCAN+rVV10 left them after a search in PBEsol, and corrected for its size", "program": "VASP 6.6.1, with our DFT code for the band gap and the permittivities, and pydefect 0.10.1 for the correction", "known_error": "Seven anion vacancies' levels were 0.2 eV from measured ones on average."}, "notes": ["Charges from +2 to −2 were calculated, in a supercell of 50 atoms whose images lie 10.0 Å apart. There, at one mean-value k-point, away from Γ, VASP relaxed 14 defect structures with PBEsol, and then, with r²SCAN+rVV10, the best at each charge that the defect held. A relaxation stops, often at its first step in the second functional, once it is predicted to gain under 4 meV more in the first or 8 meV in the second, and that gain is counted. One that runs out of steps may have up to 50 meV left. The size correction (after Kumagai and Oba) uses a static permittivity of 7.0 to 15.7 by axis.", "Only the nearest neighbours are listed, so longer bonds may be left out.", "The remaining notes are on the crystal's structure and ground state.", "Without spin–orbit coupling, a narrow gap in r²SCAN+rVV10 of a compound of Sb, Te, Hg or Tl can be too wide as well as too narrow.", "With spin–orbit coupling a gap in r²SCAN+rVV10 is usually too narrow, so it needn't be nearer the real one than the gap without."], "values": {"host_band_gap_eV": 1.39, "stable_charges": [2, 0], "transition_levels": [{"charges": "+2/0", "above_valence_band_eV": 0.57, "below_conduction_band_eV": 0.82}]}, "structure": {"cell": {"a": 7.023, "c": 7.161}, "sites": [["Sc", "2c", "1/3", "2/3", 0], ["Si", "2e", 0, 0, 0.1596], ["Te", "6k", 0.3433, 0, 0.2591]], "relaxed_in": "r²SCAN+rVV10", "starting_structure": "a guess, made by putting other elements into another crystal's structure, and relaxing or resizing it with learned potentials"}, "ground_state": {"method": "r²SCAN+rVV10", "program": "our DFT code", "energy_above_hull_meV_per_atom": 0, "magnetic_order": "none"}, "notes_on_the_results": {"notes": ["VASP then ran DD-RSH-CAM on three of the defect's structures and on the perfect cell, with the atoms held. Those are the states that were stable in r²SCAN or might become so, and the hybrid hasn't tested any other charge. The valence-band top is the perfect cell's highest level, moved by r²SCAN's step from its k-point to the true top, and the gap of 1.4 eV is DD-RSH-CAM's by our DFT code. These values leave out spin–orbit coupling, which narrows the ground state's gap by 0.24 eV. DD-RSH-CAM's share of exact exchange falls from 100% at short range to 11% at long range, which is the inverse of the crystal's electronic permittivity, and is half way between at 0.4 Å.", "As the Fermi level rises through the gap, the defect's charge goes from +2 to 0. (+2/0) lies 0.57 eV above the valence-band top and 0.82 eV below the conduction-band bottom. It takes more than one electron at once (negative U), and there the charge +1 lies 0.14 eV higher. No negative state was found to be stable in the gap.", "Counting from the valence-band top, the study from r²SCAN+rVV10's energies, in HSE06's gap of 1.2 eV, has (+2/0) at 0.42 eV. That puts (+2/0) 0.82 eV below HSE06's conduction-band bottom.", "At a charge of 0, its nearest Si (at first 2.51 Å away) moves about 0.55 Å inwards, and its 2 nearest Sc (at first 2.96 Å away) move about 0.2 Å outwards. At a charge of +2, one Si atom nearby moves 1.0 Å away from the site, and then has 1 Si at 2.27 Å and 3 Te at 2.47 to 2.74 Å."]}, "run_times": {"this_property": ["Our DFT code, r²SCAN DFPT permittivity and Born charges with their ground state (10 atoms, 81 k-points, further k-points of its own for the field's response): 32 s on 16 vCPUs (AMD EPYC).", "Our DFT code, RPA@r²SCAN dielectric matrix at one q-point with its ground state (10 atoms, 3 k-points, 1,276 empty bands, 150 eV screening cutoff): 29 s on 16 vCPUs (AMD EPYC).", "Our DFT code, DD-RSH-CAM single point (10 atoms, 4×4×4 k-mesh): 61 s on 16 vCPUs (AMD EPYC).", "Our DFT code, DD-RSH-CAM's screened stand-in single point with band energies (10 atoms, 4×4×4 k-mesh, bands at 4 k-points): 2.1 min on 16 vCPUs (AMD EPYC).", "Our DFT code, r²SCAN single point, 2 runs (10 atoms): 10 s (150 k-points) and 14 s (4×4×4 k-mesh) on 4 vCPUs.", "Our DFT code, r²SCAN single point with band energies (10 atoms, 81 k-points, bands at 66 k-points): 8 s on 16 vCPUs (AMD EPYC).", "Our DFT code, r²SCAN single point with band energies, 4 runs (10 atoms): from 11 s (4×4×4 k-mesh, bands at 4 k-points) to 22 s (81 k-points, bands at 35 k-points) on 4 vCPUs, summing to 62 s.", "Our DFT code, HSE06 single point with band energies (10 atoms, 4×4×4 k-mesh, bands at 4 k-points): 1.7 min on 16 vCPUs (AMD EPYC).", "Our DFT code, r²SCAN DFPT Γ-point phonons, permittivity and Born charges with their ground state (10 atoms, 81 k-points, further k-points of its own for the field's response): 59 s on 16 vCPUs (AMD EPYC).", "pydefect, finite-size charge corrections, 15 runs: 2 to 4 s each on 4 vCPUs, summing to 37 s.", "Its runs, timed or not, include those on the perfect crystal, and the semilocal search for the defect's structures."]}}